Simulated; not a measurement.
{"formula": "CsRbSn2As2", "space_group": "P3m1", "property": "spin–orbit splittings at the band edges", "method": {"name": "r²SCAN with spin–orbit coupling", "program": "dft", "known_error": "In our tests on 11 semiconductors with no atom heavier than tellurium, r²SCAN's split-off energies were typically 5% under the measured ones (in Carrier and Wei, arXiv:cond-mat/0403409), while its gaps are usually too narrow, and its spin splittings have had only one test against measurement (Sakano et al., arXiv:1205.3005)."}, "notes": ["The bands, and so the gap, were made self-consistent with spin–orbit coupling, with no atom moved.", "Coordinates of k are in the reciprocal axes of the conventional cell."], "caution": "The crystal's structure or ground state is in some doubt; see the notes after the results.", "structure": {"cell": {"a": 4.174, "c": 13.566}, "sites": [["Cs", "1a", 0, 0, 0], ["Rb", "1b", "1/3", "2/3", 0.5004], ["Sn", "1c", "2/3", "1/3", 0.2284], ["Sn", "1c", "2/3", "1/3", 0.7149], ["As", "1a", 0, 0, 0.324], ["As", "1b", "1/3", "2/3", 0.8103]], "relaxed_in": "r²SCAN+rVV10", "starting_structure": "a calculated one from the Open Quantum Materials Database"}, "values": {"r²SCAN_gap_without_the_coupling_eV": 0.58, "r²SCAN_gap_with_the_coupling_eV": 0.52, "valence_top_at": "near k = (0.03, 0.03, 0)", "conduction_bottom_at": "near k = (0.01, 0, 0)", "valence_spin_splitting_meV": 68, "conduction_spin_splitting_meV": 19, "conduction_spin_splitting_coefficient_α_eV_Å": 0.78}, "ground_state": {"method": "r²SCAN+rVV10", "program": "dft", "energy_above_hull_meV_per_atom": 5, "magnetic_order": "none"}, "notes_on_the_results": {"notes": ["Without the coupling, neither edge is a threefold level that lies clear of the other bands, so no split-off energy is given.", "Spins at the valence edge: the band's two branches lie 68 meV apart. The edge lies 0.084 Å⁻¹ from Γ, where time reversal makes them meet, and 54 meV higher than the band there. The mean of the two branches is higher at the edge too, and without the coupling the edge already lies 0.08 Å⁻¹ from Γ. So it has been moved by something besides the splitting, and no linear coefficient describes it. Close to Γ the band's branches part by 2αk, with α of 0.74 eV Å across [0 0 1] and next to nothing along it, which doesn't count as the edge's.", "Spins at the conduction edge: the band's two branches lie 19 meV apart. The edge lies 0.012 Å⁻¹ from Γ, where time reversal makes them meet, and 4.8 meV lower than the band there. Near Γ they part by 2αk, with a linear coefficient α of 0.78 eV Å across [0 0 1] and next to nothing along it. The spins circle round the point at right angles to k, in Rashba's pattern. Their component along any one axis makes up at most 50% of their squared length, with each direction of k weighted by its splitting squared. Rashba's pattern makes up 100% of the spins' squared length, with the same weights.", "The remaining notes are on the crystal's structure and ground state.", "At its size, the gap in r²SCAN+rVV10 is typically 20 to 40% too narrow, by our tests, and can be under half the real one."]}, "run_times": {"this_property": ["r²SCAN single point, 2 runs (6 atoms): 6 s (225 k-points) and 7 s (72 k-points) on 4 vCPUs.", "r²SCAN single point with band energies, 4 runs (6 atoms, 144 k-points): from 4 s (bands at 5 k-points) to 16 s (bands at 95 k-points) on 4 vCPUs, summing to 31 s.", "r²SCAN+SOC single point with band energies (6 atoms, 98 k-points, with a search for the band edges over many further k-points): 7 s on 16 vCPUs (AMD EPYC).", "Together these used 4.8 vCPU-minutes."]}}